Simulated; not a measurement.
{"formula": "MgIr2Zn3", "space_group": "Cmmm", "property": "orbital make-up of the electronic states", "method": {"name": "r²SCAN, with Löwdin's projections of the states", "program": "our DFT code", "known_error": "In our tests on 61 crystals, our DFT code and VASP agreed within 0.05 eV on a centre and 1 point on a share nine times in ten, but another choice of orbitals often changes a share by 10 to 60% of itself, and typically moves a centre by 0.1 eV, or by 0.3 for an early metal's d and 0.7 for a metal's p."}, "notes": ["Our DFT code projects the states on free atoms' orbitals, made orthogonal by Löwdin's method, and our own script averages over energy, so counts and shares are approximate.", "A shell's centre is the mean energy of the middle 80% of its filled states, over all its element's atoms, and its marks are the means around their 10% and 90% points. Its count includes its share of the bonds, so a formally empty shell has one too.", "In our tests against measurement (in arXiv:1505.05245 and arXiv:2007.11150), r²SCAN put the d states of Zn and Cd 1.6 to 3.2 eV too high.", "Energies are from the Fermi level, and states are counted down to −12 eV, or −17 for Zn 3d. A shell may have gaps between its marks, so its centre is a mean and needn't be a level. Weight in a distant band can pull a mark far out, and the centre too.", "Densities of states are of both spins, and are converged to about 5%, except beside narrow peaks and in dips. Those at the Fermi level are averaged over about 0.1 eV, so beside a steep edge they take in its tail.", "These states are calculated without spin–orbit coupling, which would split Ir 5d."], "caution": "Some of these results are doubtful; see the notes after them.", "structure": {"cell": {"a": 4.254, "b": 13.172, "c": 3.062}, "sites": [["Mg", "2a", 0, 0, 0], ["Ir", "4i", 0, 0.348, 0], ["Zn", "2c", 0.5, 0, 0.5], ["Zn", "4j", 0, 0.184, 0.5]], "relaxed_in": "r²SCAN", "starting_structure": "a calculated one from the Alexandria database"}, "values": {"filled_shells": {"Ir 5d": {"electrons_per_atom": 8.6, "centre_eV": -2.61, "lower_mark_eV": -5.5, "upper_mark_eV": -1.0}, "Zn 3d": {"electrons_per_atom": 10.0, "centre_eV": -7.46, "lower_mark_eV": -8.0, "upper_mark_eV": -6.6}}, "states_at_the_fermi_level_per_eV_per_atom": 0.24, "mean_states_per_eV_per_atom_in_ranges_from_the_fermi_level": {"−1.5 to 0 eV": 0.54, "−0.3 to 0 eV": 0.23, "0 to 0.3 eV": 0.27, "0 to 1.5 eV": 0.34}, "shares_at_the_fermi_level_percent": {"Ir 5d": 45, "Zn 3d": 2, "the rest": 52}, "states_at_the_fermi_level_per_eV_per_atom_of_its_element": {"Ir 5d": 0.32, "Zn 3d": 0.011}}, "ground_state": {"method": "r²SCAN", "program": "our DFT code", "energy_above_hull_meV_per_atom": 85, "magnetic_order": "none"}, "notes_on_the_results": {"notes": ["Within 1.5 eV of the Fermi level the density of states, per eV and atom and averaged over about 0.1 eV, is highest (1.10) at −1.25 eV. Within 1.5 eV of the Fermi level it is lowest (0.23) at −0.35 eV.", "The rest of the states lies in shells that aren't named, such as most elements' outer s, or in no orbital, as between the atoms. At the Fermi level it is so large that the named shells are a poor description. Most metals' empty p shells aren't projected on, so their neighbours' counts and shares take in part of that weight."]}, "run_times": {"this_property": ["Our DFT code, r²SCAN single point with density of states (6 atoms, 972 k-points, 5,376-point k-mesh for the density of states): 9 s on 16 vCPUs (AMD EPYC)."]}}